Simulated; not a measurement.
{"formula": "Hf2MnZn6", "space_group": "P-3m1", "property": "orbital make-up of the electronic states", "method": {"name": "r²SCAN, with Löwdin's projections of the states", "program": "our DFT code", "known_error": "In our tests on 61 crystals, our DFT code and VASP agreed within 0.05 eV on a centre and 1 point on a share nine times in ten, but another choice of orbitals often changes a share by 10 to 60% of itself, and typically moves a centre by 0.1 eV, or by 0.3 for an early metal's d and 0.7 for a metal's p."}, "notes": ["Our DFT code projects the states on free atoms' orbitals, made orthogonal by Löwdin's method, and our own script averages over energy, so counts and shares are approximate.", "A shell's centre is the mean energy of the middle 80% of its filled states, over all its element's atoms, and its marks are the means around their 10% and 90% points. Its count includes its share of the bonds, so a formally empty shell has one too.", "In our tests against measurement (in arXiv:1505.05245 and arXiv:2007.11150), r²SCAN put the d states of Zn and Cd 1.6 to 3.2 eV too high.", "Energies are from the Fermi level, and states are counted down to −12 eV, or −17 for Hf 5d and Zn 3d. A shell may have gaps between its marks, so its centre is a mean and needn't be a level. Weight in a distant band can pull a mark far out, and the centre too.", "Densities of states are of both spins, and are converged to about 5%, except beside narrow peaks and in dips. Those at the Fermi level are averaged over about 0.1 eV, so beside a steep edge they take in its tail.", "The rest of the states lies in shells that aren't named, such as most elements' outer s, or in no orbital, as between the atoms. Most metals' empty p shells aren't projected on, so their neighbours' counts and shares take in part of that weight.", "These states are calculated without spin–orbit coupling, which would split Hf 5d.", "The remaining notes are on the crystal's structure and ground state.", "A non-collinear magnetic order, of which none was calculated, may be lower.", "r²SCAN can give a metal moments that are too large, or that the real one lacks, and can choose the wrong order."], "caution": "The crystal's structure or ground state is in some doubt; see the notes after the results.", "values": {"filled_shells": {"Hf 5d": {"electrons_per_atom": 3.6, "centre_eV": -1.84, "lower_mark_eV": -5.9, "upper_mark_eV": -0.2}, "Mn 3d": {"electrons_per_atom": 5.8, "centre_eV": -2.77, "lower_mark_eV": -4.3, "upper_mark_eV": -0.8}, "Zn 3d": {"electrons_per_atom": 9.9, "centre_eV": -7.49, "lower_mark_eV": -8.1, "upper_mark_eV": -6.9}}, "states_at_the_fermi_level_per_eV_per_atom": 0.53, "mean_states_per_eV_per_atom_in_ranges_from_the_fermi_level": {"−1.5 to 0 eV": 0.58, "−0.3 to 0 eV": 0.61, "0 to 0.3 eV": 0.47, "0 to 1.5 eV": 0.4}, "shares_at_the_fermi_level_percent": {"Hf 5d": 56, "Mn 3d": 13, "Zn 3d": 2, "the rest": 29}, "states_at_the_fermi_level_per_eV_per_atom_of_its_element": {"Hf 5d": 1.33, "Mn 3d": 0.6, "Zn 3d": 0.016}}, "structure": {"cell": {"a": 5.41, "c": 5.572}, "sites": [["Hf", "2d", "1/3", "2/3", 0.1297], ["Mn", "1a", 0, 0, 0], ["Zn", "6i", 0.1782, 0.8218, 0.6692]], "relaxed_in": "r²SCAN", "starting_structure": "a calculated one from the Alexandria database"}, "ground_state": {"method": "r²SCAN", "program": "our DFT code", "energy_above_hull_meV_per_atom": 47, "magnetic_order": "antiferromagnetic"}, "notes_on_the_results": {"notes": ["Within 1.5 eV of the Fermi level the density of states, per eV and atom and averaged over about 0.1 eV, is highest (0.67) at −0.75 eV. Within 1.5 eV of the Fermi level it is lowest (0.34) at +1.00 eV.", "The remaining notes are on the crystal's structure and ground state.", "In its magnetic order, a distortion strains the crystal by up to 0.5% and shifts atoms by up to 0.01 Å, which is averaged out in the structure that is given."]}, "run_times": {"this_property": ["Our DFT code, r²SCAN single point with density of states (18 atoms, 8×8×8 k-mesh, 14×14×14 k-mesh for the density of states, spin-polarised): 6.4 min on 16 vCPUs (Intel Xeon)."]}}